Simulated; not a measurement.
{"subject": "Segregation of W in place of Al to the Σ5 (210)[001] symmetric tilt boundary of NiAl (CsCl type)", "series": ["Guests in place of Al at the Σ5 (210)[001] symmetric tilt boundary of NiAl (CsCl type), in which the guest changes", "W in place of Al at the grain boundaries of NiAl (CsCl type), in which the boundary changes"], "method": "Plane-wave PAW r²SCAN, at a cutoff of 480 eV, with no spin–orbit coupling, zero-point energy or entropy. The periodic cell has 176 sites and one guest for every 0.73 nm² of the boundary, 8.6 Å from its images. Its size is fixed, and its second boundary, whose atoms are held, is 14.4 Å away. The learned potential PET-MAD proposed forms at the boundary from 42 starts. r²SCAN relaxed 6 of those forms, mostly the likeliest to be lowest. The perfect crystal, in a cell of 128 sites, was searched likewise. Throughout, the perfect crystal included, the guest replaces one Al atom. It may prefer another sort of site, which isn't compared here. A guest beside a vacancy wasn't tried, and a large one may lie lower there. Relaxations ran to 0.015 eV/Å, looser than the program's default, on 5 k-points with a Gaussian smearing of 0.25 eV. Each energy is a single point on 27 k-points, at a smearing of 0.15 eV, with a search for lower electronic states, extrapolated to no smearing. In those the program solves a few k-points and interpolates to the rest, which isn't its default, and the search's trials take a coarser mesh. The other cells' meshes are about as dense. The other methods are such single points on r²SCAN's lowest structures, scaled to their own volume of NiAl: PBEsol (360 eV, lengths × 0.9993) and RPBE (360 eV, lengths × 1.0186). Neighbours are an element's atoms up to 1.25 times as far as its nearest. A Bader charge is left out where the program warned that the basins are ill-defined. A segregation energy is a form's energy less that of the guest's lowest form in the perfect crystal, so a negative one means that the boundary binds it. Whether the guest would dissolve or precipitate isn't tested.", "known_errors": "In our tests on 6 cases in conducting compounds, twice the area moved the lowest segregation energy by 0.03 eV on average (3% of the mean size, and at most 0.05 eV), and the change in the work of separation by 0.02 eV on average (2% of the mean size, and at most 0.03 eV). Harder searches on other potentials found a form over 0.05 eV lower, in the bulk or at the boundary, in 1 of 20 random cases, and on the faces in 1 of 20. The wider cells were of NiAl, RuAl and TiN, the searches were in those, ZrN and TaN, and neither had a silicide or an antisite.", "lab_check": "Too few measurements could be compared to pass or fail our segregation energies in conducting compounds. Against the only one, a loosely measured free energy in NiAl, r²SCAN bound the guest too strongly, by 438% of the measured size.", "clean_boundary": {"method": "r²SCAN", "crystal": "CsCl type", "sigma": 5, "disorientation_deg": 36.87, "energy_J_m2": 1.189, "excess_volume_A": 0.34, "work_of_separation_J_m2": 3.28, "roomiest_hole_radius_A": 1.98, "roomiest_hole_radius_in_the_bulk_A": 1.6, "repeat_in_coincidence_cells": 1, "found_by": "A search of 932 trials on interatomic potentials, ranked by the learned PET-MAD, varied the grains' slide, the boundary's number of atoms and its repeat, at the crystal's composition. r²SCAN relaxed the lowest candidates, and this is the lowest of those that ended soundly, or the simplest that ties with it."}, "in_the_perfect_crystal": [{"form": "in place of Al", "r²SCAN": {"site_without_the_guest": {"neighbours": "8 Ni at a mean 2.48 Å and 6 Al at a mean 2.86 Å", "Voronoi_volume_A3": 11.7}, "guest_to_neighbours_A": {"Ni": [2.48, 2.48, 2.48, 2.48, 2.49, 2.49, 2.49, 2.49], "Al": [2.89, 2.89, 2.89, 2.89, 2.89, 2.89]}, "guest_Voronoi_volume_A3": 11.9, "largest_move_of_the_host_A": 0.02, "guest_Bader_charge_e": 0.4}}], "at_the_boundary": [{"form": "in place of Al, 0.8 Å from the plane", "such_places_per_nm2": 5.45, "r²SCAN": {"site_without_the_guest": {"neighbours": "6 Ni at a mean 2.48 Å and 8 Al at a mean 2.97 Å", "Voronoi_volume_A3": 13.6}, "guest_to_neighbours_A": {"Ni": [2.5, 2.5, 2.6, 2.6, 2.68, 2.68, 3.08], "Al": [2.81, 2.82, 2.87, 2.87, 2.87, 2.87, 3.04, 3.23]}, "guest_Voronoi_volume_A3": 13.9, "largest_move_of_the_host_A": 0.16, "guest_Bader_charge_e": -0.12, "segregation_energy_eV": -0.93}}, {"form": "in place of Al, 1.9 Å from the plane", "such_places_per_nm2": 5.45, "r²SCAN": {"site_without_the_guest": {"neighbours": "7 Ni at a mean 2.51 Å and 7 Al at a mean 2.95 Å", "Voronoi_volume_A3": 13.3}, "guest_to_neighbours_A": {"Ni": [2.46, 2.46, 2.54, 2.54, 2.6, 2.6, 2.61], "Al": [2.82, 2.87, 2.87, 2.88, 2.88, 3.08, 3.09]}, "guest_Voronoi_volume_A3": 13.3, "largest_move_of_the_host_A": 0.08, "guest_Bader_charge_e": -0.02, "segregation_energy_eV": -0.58}}, {"form": "in place of Al, 0.8 Å from the plane (the roomiest site)", "such_places_per_nm2": 5.45, "r²SCAN": {"site_without_the_guest": {"neighbours": "6 Ni at a mean 2.47 Å and 8 Al at a mean 3.08 Å", "Voronoi_volume_A3": 13.7}, "guest_to_neighbours_A": {"Ni": [2.37, 2.48, 2.48, 2.59, 2.59, 2.63], "Al": [2.83, 2.85, 2.86, 2.86, 2.87, 3.06, 3.5, 3.51]}, "guest_Voronoi_volume_A3": 14.0, "largest_move_of_the_host_A": 0.14, "segregation_energy_eV": -0.47}}, {"form": "in place of Al, 2.1 Å from the plane", "such_places_per_nm2": 5.45, "r²SCAN": {"site_without_the_guest": {"neighbours": "8 Ni at a mean 2.46 Å and 7 Al at a mean 3.09 Å", "Voronoi_volume_A3": 11.9}, "guest_to_neighbours_A": {"Ni": [2.4, 2.4, 2.45, 2.45, 2.51, 2.51, 2.54, 2.54], "Al": [2.89, 2.89, 2.93, 2.96, 2.98, 3.48, 3.48]}, "guest_Voronoi_volume_A3": 12.2, "largest_move_of_the_host_A": 0.08, "guest_Bader_charge_e": 0.58, "segregation_energy_eV": -0.31}}, {"form": "in place of Al, 3.4 Å from the plane (the tightest site)", "such_places_per_nm2": 5.45, "r²SCAN": {"site_without_the_guest": {"neighbours": "8 Ni at a mean 2.46 Å and 6 Al at a mean 2.87 Å", "Voronoi_volume_A3": 11.5}, "guest_to_neighbours_A": {"Ni": [2.38, 2.38, 2.49, 2.49, 2.5, 2.5, 2.51, 2.51], "Al": [2.85, 2.86, 2.87, 2.9, 2.9, 2.95]}, "guest_Voronoi_volume_A3": 11.7, "largest_move_of_the_host_A": 0.07, "segregation_energy_eV": -0.27}}, {"form": "in place of Al, 3.5 Å from the plane", "such_places_per_nm2": 5.45, "r²SCAN": {"site_without_the_guest": {"neighbours": "8 Ni at a mean 2.46 Å and 6 Al at a mean 2.88 Å", "Voronoi_volume_A3": 11.5}, "guest_to_neighbours_A": {"Ni": [2.44, 2.44, 2.47, 2.47, 2.49, 2.49, 2.49, 2.49], "Al": [2.87, 2.88, 2.89, 2.89, 2.9, 2.95]}, "guest_Voronoi_volume_A3": 11.7, "largest_move_of_the_host_A": 0.07, "guest_Bader_charge_e": 0.41, "segregation_energy_eV": 0.0}}], "lowest_form": {"segregation_energy_eV": {"r²SCAN": -0.93, "PBEsol": -0.82, "RPBE": -0.75}, "agreement": "The methods agree on the sign. In r²SCAN, PBEsol and RPBE the boundary binds the guest. They span 0.18 eV, or 19% of the largest."}, "cohesion": {"method": "The cell is parted at the weakest cut that was found for the clean boundary (others may be as weak) by 13 Å of vacuum, with a dipole correction, and relaxed. The change in the work of separation is the guest's energy on the faces less that in its lowest form at the boundary (Rice and Wang's measure), so a positive one strengthens it and a negative one embrittles it. This is ideal brittle parting, with no plasticity, and it matters only as far as the guest gathers there. r²SCAN relaxed 3 of the potential's forms on the faces.", "lab_check": "Too few measurements could be compared to pass or fail our changes to cohesion in conducting compounds. r²SCAN had the right sign for 0 of 2 guests that mechanical tests find to strengthen NiAl's boundaries, or for 2 of 2 with the guest left where the cut finds it. No other compound was checked.", "doubts": ["Some of these results are doubtful; see the notes after them."], "with_the_guest_in_its_lowest_form_on_or_just_under_either_face": {"form": "in place of Al, 1.6 Å beneath the outermost plane of a face that ends in Al and Ni", "r²SCAN": {"site_without_the_guest": {"neighbours": "8 Ni at a mean 2.46 Å and 5 Al at a mean 2.87 Å", "Voronoi_volume_A3": 11.8}, "guest_to_neighbours_A": {"Ni": [2.36, 2.36, 2.46, 2.46, 2.52, 2.52, 2.55, 2.55], "Al": [2.86, 2.86, 2.88, 2.92, 3.0]}, "guest_Voronoi_volume_A3": 12.0, "largest_move_of_the_host_A": 0.12, "guest_Bader_charge_e": 0.49, "change_in_work_function_eV": 0.04, "segregation_energy_eV": -0.42}, "change_in_work_of_separation_eV_per_guest": {"r²SCAN": 0.51, "PBEsol": 0.44, "RPBE": 0.42}, "at_this_coverage": {"r²SCAN": {"J_m2": 0.11, "percent_of_the_clean_work": 3.4}}, "agreement": "The methods agree on the sign. In r²SCAN, PBEsol and RPBE it raises the work of separation of the boundary. They span 0.09 eV, or 18% of the largest."}, "with_the_guest_left_where_that_cut_finds_it": {"form": "in place of Al, 0.4 Å beneath the outermost plane of a face that ends in Al and Ni, though open to the vacuum", "r²SCAN": {"site_without_the_guest": {"neighbours": "6 Ni at a mean 2.48 Å and 4 Al at a mean 2.88 Å"}, "guest_to_neighbours_A": {"Ni": [2.42, 2.42, 2.46, 2.46, 2.5, 2.5], "Al": [2.85, 2.85, 2.86, 2.93]}, "largest_move_of_the_host_A": 0.08, "guest_Bader_charge_e": 0.39, "change_in_work_function_eV": 0.09, "segregation_energy_eV": 0.22}, "change_in_work_of_separation_eV_per_guest": {"r²SCAN": 1.15, "PBEsol": 1.1, "RPBE": 1.02}, "at_this_coverage": {"r²SCAN": {"J_m2": 0.25, "percent_of_the_clean_work": 7.7}}, "agreement": "The methods agree on the sign. In r²SCAN, PBEsol and RPBE it raises the work of this parting, which isn't the easiest. They span 0.13 eV, or 11% of the largest."}, "notes_on_the_results": {"doubts": ["In r²SCAN, on the faces, the cell without the guest is magnetic, which may be an artefact."]}}, "structure": {"about": "The lowest form at the boundary, relaxed in r²SCAN, in Å, from the guest outwards. The boundary is normal to z.", "cell": [[5.728, 6.404, 0.0], [-5.728, 6.404, 0.0], [0.0, 0.0, 28.848]], "atoms": "W 0.00 0.00 0.00; Ni -1.57 1.94 0.11; Ni 1.57 1.95 0.11; Ni -1.38 -1.87 -1.16; Ni 1.38 -1.87 -1.16; Ni 1.40 0.65 -2.19; Ni -1.39 0.65 -2.19; Al 1.49 0.47 2.34; Al -1.49 0.47 2.34; Al 1.42 -2.18 1.20; Al -1.42 -2.18 1.19; Al -2.86 -0.07 -0.28; Al 2.86 -0.07 -0.28; Al 0.00 2.59 -1.60; Ni 0.00 2.35 1.99; Al 0.00 -1.20 -3.00; Ni 0.00 -1.36 3.02; Al 0.00 -3.82 -1.70; Al -2.90 2.60 -1.71; Al 2.90 2.60 -1.71; Al -2.84 -1.22 -2.99; Al 2.84 -1.22 -2.99; Ni 2.93 2.44 2.08; Ni -2.93 2.44 2.08; Al 0.00 1.33 -4.19; Ni 2.87 -1.44 3.13; Ni -2.87 -1.44 3.13; Ni 0.00 -4.00 2.08; Ni 0.00 1.07 4.38; Al 1.44 4.20 1.23; Al -1.44 4.20 1.23; Ni -1.40 -4.56 0.11; Ni 1.40 -4.55 0.11; Ni -1.46 4.51 -1.14; Ni 1.46 4.51 -1.14; Ni 4.29 0.64 -2.28; Ni -4.29 0.63 -2.28; Al 4.31 0.45 2.36; Al -4.32 0.45 2.36; Ni 1.42 -3.15 -3.62; Ni -1.42 -3.15 -3.62; Ni -1.42 3.26 -3.58; Ni 1.42 3.26 -3.58; Al 1.43 3.03 3.83; Al -1.43 3.03 3.83; Ni -1.43 -0.58 -4.90; Ni 1.43 -0.58 -4.90; Al -2.84 1.32 -4.21; Al 2.85 1.32 -4.21; Al -1.42 -0.81 5.03; Al 1.42 -0.81 5.03; Al 1.40 -3.33 3.87; Al -1.41 -3.33 3.87; Ni 2.88 1.07 4.38; Ni -2.88 1.07 4.38; Ni 0.00 4.94 3.11; Al 0.00 5.16 -2.97; Al 0.00 -2.51 -5.54; Al 0.00 6.32 -0.30; Ni 0.00 -2.71 5.78; Ni -4.29 -0.58 -4.86; Ni 4.29 -0.58 -4.86; Ni -1.42 1.97 -6.14; Ni 1.43 1.97 -6.14; Al 0.00 -5.08 -4.22; Al -4.30 -0.82 5.05; Al 4.30 -0.82 5.05; Al -2.87 -2.51 -5.53; Al 2.87 -2.51 -5.53; Al -1.43 1.75 6.33; Al 1.43 1.75 6.33; Al 0.00 3.90 -5.52; Ni 0.00 3.68 5.71; Al 0.00 0.04 -6.80; Ni 0.00 -5.33 4.40; Ni -2.86 -2.71 5.72; Ni 2.86 -2.71 5.72; Ni 0.00 -0.17 6.96; Al -2.86 0.04 -6.79; Al 2.87 0.04 -6.79; Ni -2.86 -0.15 6.94; Ni 2.86 -0.15 6.94; Ni -1.44 -4.43 -6.14; Ni 1.44 -4.44 -6.14; Ni -1.43 -1.89 -7.47; Ni 1.44 -1.89 -7.48; Al -1.43 -4.65 6.34; Al 1.43 -4.65 6.34; Al -1.44 -2.09 7.64; Al 1.44 -2.09 7.65; Al 0.00 2.60 -8.08; Ni 0.00 2.37 8.26; Ni -1.43 0.67 -8.70; Ni 1.44 0.67 -8.70; Ni -1.42 4.51 -7.47; Ni 1.43 4.51 -7.47; Al -1.43 4.31 7.63; Al 1.43 4.31 7.63; Al 0.00 -3.80 -8.08; Al -2.86 2.60 -8.08; Al 2.86 2.60 -8.08; Al -1.43 0.45 8.90; Al 1.43 0.45 8.90; Ni -2.86 2.38 8.27; Ni 2.86 2.38 8.27; Ni 0.00 -4.03 8.29; Al 0.00 -6.37 -6.78; Ni 0.00 6.25 6.96; Al 0.00 -1.23 -9.38; Ni 0.00 -1.48 9.56; Ni -4.29 0.67 -8.69; Ni 4.30 0.67 -8.69; Al -2.86 -1.23 -9.38; Al 2.87 -1.23 -9.38; Al -4.29 0.45 8.90; Al 4.29 0.45 8.90; Ni -2.87 -1.48 9.56; Ni 2.87 -1.48 9.56; Ni -1.43 -3.10 -10.03; Ni 1.44 -3.10 -10.03; Al 0.00 1.32 -10.57; Ni -1.43 3.30 -10.03; Ni 1.43 3.30 -10.03; Al 0.00 5.18 -9.38; Al -1.42 3.02 10.20; Al 1.43 3.02 10.20; Ni 0.00 4.93 9.55; Al -1.43 -3.38 10.21; Al 1.44 -3.38 10.21; Ni 0.00 1.10 10.84; Al -2.86 1.32 -10.57; Al 2.87 1.32 -10.57; Ni -2.86 1.10 10.83; Ni 2.87 1.10 10.84; Ni -1.43 -0.61 -11.32; Ni 1.44 -0.61 -11.32; Al -1.43 -0.82 11.44; Al 1.44 -0.82 11.44; Al 0.00 -5.08 -10.57; Ni 0.00 -5.29 10.83; Ni -4.29 -0.61 -11.32; Ni 4.30 -0.61 -11.32; Al -4.29 -0.82 11.44; Al 4.30 -0.82 11.44; Al 0.00 -2.50 -12.07; Ni 0.00 -2.71 12.15; Ni -1.43 1.96 -12.35; Ni 1.44 1.96 -12.35; Al -2.86 -2.50 -12.07; Al 2.87 -2.50 -12.07; Al 0.00 3.91 -12.07; Ni 0.00 3.69 12.15; Ni -2.86 -2.71 12.15; Ni 2.87 -2.71 12.15; Al -1.43 1.75 12.77; Al 1.44 1.75 12.77; Ni -1.43 -4.44 -12.35; Ni 1.44 -4.44 -12.35; Al 0.00 0.18 -13.21; Ni 0.00 -0.18 13.28; Al -2.86 0.18 -13.21; Al 2.87 0.18 -13.21; Ni -2.86 -0.17 13.28; Ni 2.87 -0.18 13.28; Al -1.43 -4.65 12.77; Al 1.44 -4.65 12.77; Al -1.43 -1.99 14.14; Al 1.44 -1.99 14.14; Ni 0.00 2.50 -14.30; Al 0.00 -6.23 -13.21; Ni 0.00 6.23 13.28; Ni -2.86 2.50 -14.30; Ni 2.87 2.50 -14.30; Ni 0.00 -3.90 -14.30; Al -1.43 4.41 14.14; Al 1.44 4.41 14.14"}, "run_times": ["relaxations with the learned potential PET-MAD, which propose the guest's sites, 3 runs (128 to 176 atoms): 45 to 174 s each on 16 vCPUs (AMD EPYC, Intel Xeon).", "r²SCAN relaxation, 10 runs (128 to 176 atoms): 86 to 668 s each on 8 vCPUs (AMD EPYC, Intel Xeon).", "r²SCAN single point, with a search for lower electronic states, in the DFT code, 3 runs (128 to 176 atoms): 30 to 138 s each on one H200.", "PBEsol stresses of the perfect crystal, for its lattice, in the DFT code (2 atoms): 5 s on 16 vCPUs (AMD EPYC).", "PBEsol single point, with a search for lower electronic states, in the DFT code, 4 runs (128 to 176 atoms): 26 to 36 s each on one H100.", "PBEsol single point, with a search for lower electronic states, in the DFT code, 2 runs (128 to 176 atoms): 56 to 835 s each on 16 vCPUs (AMD EPYC, Intel Xeon).", "RPBE stresses of the perfect crystal, for its lattice, in the DFT code (2 atoms): 7 s on 16 vCPUs (AMD EPYC).", "RPBE single point, with a search for lower electronic states, in the DFT code, 3 runs (128 to 176 atoms): 23 to 45 s each on one H100.", "RPBE single point, with a search for lower electronic states, in the DFT code, 2 runs (128 to 176 atoms): 88 to 1,131 s each on 16 vCPUs (AMD EPYC, Intel Xeon).", "r²SCAN single point, with a search for lower electronic states, in the DFT code, 7 runs (176 atoms): 614 to 1,238 s each on 16 vCPUs (AMD EPYC, Intel Xeon, Intel Xeon 6975P-C).", "PBEsol single point, with a search for lower electronic states, in the DFT code (176 atoms): 21 s on one H200.", "RPBE single point, with a search for lower electronic states, in the DFT code, 2 runs (176 atoms): 21 to 34 s each on one H200.", "r²SCAN relaxation (176 atoms): 12 s on one H100.", "r²SCAN relaxation, 4 runs (176 atoms): 146 to 313 s each on 16 vCPUs (AMD EPYC).", "r²SCAN single point, with a search for lower electronic states, in the DFT code, 2 runs (176 atoms): 98 to 166 s each on one H100."]}